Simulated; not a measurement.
{"reaction": "Sn(hfac)2 → Sn(hfac) + hfac", "what": "Loss of hfac from bis(hexafluoroacetylacetonato)tin as a radical, in the gas", "ligands": {"hfac": "hexafluoroacetylacetonato"}, "about": "Each species is calculated as one uncharged molecule in vacuum, in its lowest form found, whatever its form in a real solid, liquid or vapour. Molecules are chosen to fill series, and some have never been made.", "series": ["Loss of hfac from M(hfac)2 as a radical, in the gas", "Loss of X from SnX2 as a radical, in the gas"], "method": {"program": "The DFT code, in Gaussian basis sets, with all electrons and scalar relativity (X2C).", "structures": "Shapes, conformers and spins were searched with the learned potential OrbMol-v2. The lowest few of each spin were then relaxed in PBE0-D3(BJ), which also gave the harmonic vibrations. That used x2c-TZVPPall on C and H, and the energies' basis on other atoms.", "energies": "Single points on those structures, each with a search for lower electronic states, in x2c-TZVPPall (quadruple zeta from K on) with added diffuse functions, and with no counterpoise correction. Open shells are unrestricted, and so is a singlet where that lowers it. Each species has the spin that is lowest in ωB97M-V, which is the main method. ωB97M(2) is a double hybrid.", "thermal_terms": "An ideal gas at 1 bar, of rigid rotors with PBE0-D3(BJ)'s unscaled harmonic vibrations. The entropy of modes under about 100 cm⁻¹ is damped by Grimme's formula. Only one conformer counts, so entropies and free energies of floppy molecules are rough. All the methods share these terms, and the spin–orbit shift.", "charges_and_bond_orders": "Intrinsic charges and spin populations come from the DFT code's own form of intrinsic atomic orbitals, and bond orders are Wiberg–Mayer indices in similar orbitals.", "spin_orbit_coupling": "Its shift is that of self-consistent two-component PBE0, in a triple-zeta basis with spin–orbit core potentials on heavy atoms. A light degenerate radical has its first-order lowering instead, and a free F, Cl or Br atom has its hydride's shift plus that lowering (an atom's from the DFT code's built-in PBE atom)."}, "check_against_measurements": "This reaction counts as unchecked, as the check had too few cases like it. On 36 measured main-group bond enthalpies (nearly all to H, halogens or alkyls, and none of them to Ga or In), ωB97M-V is off by a mean of 10 kJ/mol (3.1%), and passes the marks that were set beforehand.", "check_of_the_search": "Of 139 random reactions that were searched again, with 2.5 times the effort and other random starts, 0 of 263 species and 2 of 32 saddles came out over 4 kJ/mol lower. The largest fall in a barrier was 41 kJ/mol (13%). The reaction enthalpies moved by a mean of 0.1 kJ/mol (0.04%). That leaves out 1 whose repeat hadn't ended.", "products_less_reactants": {"enthalpy_at_298_K_kJ_per_mol": {"ωB97M-V": 375.7, "PBE0-D3(BJ)": 357.1, "r²SCAN-D4": 365.7, "ωB97M(2)": 380.9}, "agreement": "The 4 values agree on its sign. They span 24 kJ/mol, or 6% of ωB97M-V's.", "its_parts_kJ_per_mol": {"ωB97M-V electronic energy": 390.8, "spin–orbit shift": -0.5, "PBE0-D3(BJ) zero-point energy": -13.6, "heating to 298 K": -0.9}, "PBE0-D3(BJ)_entropy_at_298_K_J_per_mol_K": 210, "ωB97M-V_Gibbs_energy_at_1_bar_kJ_per_mol": {"298 K": 313, "500 K": 267, "700 K": 222}, "D3(BJ)_dispersion's_part_of_PBE0's_value_kJ_per_mol": 19.9}, "the_broken_bond_in_PBE0-D3(BJ)": {"ligand": "hfac", "binds": "by 2 of its 2 possible donor atoms", "distances_Å": {"Sn–O": [2.161, 2.3]}, "sum_of_those_bonds'_orders": 0.78, "ligand's_intrinsic_charge_e": -0.52, "ligand's_Bader_charge_e": -0.75, "electronic_energy_to_part_the_unrelaxed_fragments_kJ_per_mol": 422, "their_relaxation_afterwards_kJ_per_mol": {"the rest": -17, "the ligand": -33}}, "ceilings_on_the_rate": {"method": "A rough ceiling, as no path was searched: the equilibrium constant, times the rate at which the two products would rejoin if every collision of hard spheres 5 Å across did so, and at most kT/h. A barrier to rejoining, a change of spin or the need to line up makes the real rate lower, perhaps by powers of ten. It's the forward rate alone, in the high-pressure limit, so a small molecule at a reactor's pressure can be far slower, and a surface far faster. The rates aren't checked against measurements, and an error of 10 kJ/mol changes one 8-fold at 300 °C. The methods share their entropies, whose error can be tenfold too, and isn't in the spread.", "200 °C": {"log10_of_the_rate_per_s": {"ωB97M-V": -20.7, "PBE0-D3(BJ)": -18.6, "r²SCAN-D4": -19.6, "ωB97M(2)": -21.2}, "spread_across_methods_in_powers_of_ten": 2.6, "in_ωB97M-V": {"set_by": "the products' parting", "ΔH_kJ_per_mol": 374, "log10_of_the_prefactor_of_exp(−ΔH/RT)_per_s": 20.7}}, "300 °C": {"log10_of_the_rate_per_s": {"ωB97M-V": -13.4, "PBE0-D3(BJ)": -11.7, "r²SCAN-D4": -12.5, "ωB97M(2)": -13.8}, "spread_across_methods_in_powers_of_ten": 2.2, "in_ωB97M-V": {"set_by": "the products' parting", "ΔH_kJ_per_mol": 373, "log10_of_the_prefactor_of_exp(−ΔH/RT)_per_s": 20.7}}, "400 °C": {"log10_of_the_rate_per_s": {"ωB97M-V": -8.2, "PBE0-D3(BJ)": -6.8, "r²SCAN-D4": -7.5, "ωB97M(2)": -8.6}, "spread_across_methods_in_powers_of_ten": 1.8, "in_ωB97M-V": {"set_by": "the products' parting", "ΔH_kJ_per_mol": 372, "log10_of_the_prefactor_of_exp(−ΔH/RT)_per_s": 20.7}}}, "species": [{"species": "Sn(hfac)2", "name": "bis(hexafluoroacetylacetonato)tin", "formula": "C10H2F12O4Sn", "spin": "singlet", "spins_tried": ["singlet", "triplet"], "starts_relaxed": {"by the learned potential": 38, "by DFT, until clearly higher": 6}, "in_PBE0-D3(BJ)": {"bonds_to_the_centre": [{"ligand": "hfac", "count": 2, "binds": "by 2 of its 2 possible donor atoms", "distances_Å": {"Sn–O": [2.161, 2.3]}, "sum_of_those_bonds'_orders": 0.78, "ligand's_intrinsic_charge_e": -0.52}], "angles_degrees": {"O–Sn–O": [77, 78, 87, 145]}, "centre's_charge_e": {"intrinsic": 1.05, "Bader": 1.5}, "dipole_moment_D": 1.01, "highest_filled_level_eV": -8.24, "orbital_gap_eV": 5.15, "zero_point_energy_kJ_per_mol": 351.6, "entropy_at_298_K_J_per_mol_K": 734, "strongest_harmonic_infrared_bands_[cm⁻¹,km/mol]": [[1197, 666], [1243, 952], [1280, 940], [1698, 443], [1718, 452]], "atoms_Å": "Sn 0.000 0.000 0.000; F 5.069 -1.262 1.728; C 4.317 -0.448 0.990; F 4.625 -0.650 -0.292; F 4.634 0.807 1.302; C 2.813 -0.678 1.204; O 2.104 0.083 0.487; C 2.405 -1.637 2.109; C 1.054 -1.824 2.424; C 0.688 -2.860 3.504; F 1.753 -3.517 3.965; F -0.165 -3.750 3.008; F 0.105 -2.247 4.534; O 0.075 -1.223 1.946; H 3.150 -2.223 2.620; F 1.736 0.802 -4.686; C 2.566 0.291 -3.776; F 3.290 1.283 -3.267; F 3.392 -0.549 -4.399; C 1.756 -0.395 -2.659; O 1.001 0.374 -2.037; C 1.913 -1.773 -2.471; C 1.169 -2.467 -1.538; C 1.311 -3.995 -1.461; F 2.196 -4.472 -2.334; F 0.137 -4.574 -1.701; F 1.709 -4.349 -0.238; O 0.345 -2.018 -0.693; H 2.598 -2.315 -3.101"}}, {"species": "Sn(hfac)", "name": "(hexafluoroacetylacetonato)tin", "formula": "C5HF6O2Sn", "spin": "doublet", "⟨S²⟩_in_ωB97M-V": 0.779, "spins_tried": ["doublet", "quartet"], "starts_relaxed": {"by the learned potential": 50, "by DFT, until clearly higher": 4}, "in_PBE0-D3(BJ)": {"bonds_to_the_centre": [{"ligand": "hfac", "count": 1, "binds": "by 2 of its 2 possible donor atoms", "distances_Å": {"Sn–O": [2.002, 2.002]}, "sum_of_those_bonds'_orders": 1.48, "ligand's_intrinsic_charge_e": -1.08}], "angles_degrees": {"O–Sn–O": [91]}, "centre's_charge_e": {"intrinsic": 1.08, "Bader": 1.4}, "centre's_intrinsic_spin_population": -0.02, "dipole_moment_D": 5.04, "highest_filled_level_eV": -5.36, "orbital_gap_eV": 2.08, "zero_point_energy_kJ_per_mol": 170.9, "entropy_at_298_K_J_per_mol_K": 483, "strongest_harmonic_infrared_bands_[cm⁻¹,km/mol]": [[1146, 527], [1198, 377], [1218, 551], [1269, 549], [1498, 230]], "atoms_Å": "Sn 0.000 0.000 0.000; F 1.004 -2.603 3.775; C 1.933 -1.687 3.455; F 3.129 -2.223 3.712; F 1.760 -0.660 4.303; C 1.806 -1.250 2.028; O 0.606 -0.712 1.770; C 2.835 -1.406 1.122; C 2.799 -1.031 -0.206; C 3.966 -1.238 -1.121; F 3.643 -2.022 -2.163; F 5.000 -1.808 -0.495; F 4.398 -0.077 -1.640; O 1.762 -0.458 -0.832; H 3.746 -1.860 1.482"}}, {"species": "hfac", "name": "the neutral radical of the hexafluoroacetylacetonato ligand", "formula": "C5HF6O2", "smiles": "[O]C(=CC(=O)C(F)(F)F)C(F)(F)F", "spin": "doublet", "⟨S²⟩_in_ωB97M-V": 0.775}], "run_times": ["search over shapes, conformers and spins, with the learned potential OrbMol-v2, 3 runs (14 to 29 atoms): 67 to 372 s each on 4 vCPUs (AMD EPYC).", "PBE0-D3(BJ) relaxations and vibrations, in the DFT code (29 atoms): 1,660 s on 16 vCPUs (AMD EPYC).", "single points in four functionals, with PBE0's charges and bond orders, in the DFT code (29 atoms): 315 s on 16 vCPUs (AMD EPYC).", "PBE0-D3(BJ) relaxations and vibrations, in the DFT code, 2 runs (14 to 15 atoms): 222 to 1,475 s each on 8 vCPUs (AMD EPYC).", "single points in four functionals, with PBE0's charges and bond orders, in the DFT code, 2 runs (14 to 15 atoms): 73 to 252 s each on 8 vCPUs (AMD EPYC).", "PBE0 single points without and with spin–orbit coupling, in the DFT code (29 atoms): 32 s on 16 vCPUs (AMD EPYC).", "PBE0 single points without and with spin–orbit coupling, in the DFT code, 2 runs (14 to 15 atoms): 154 to 222 s each on 8 vCPUs (AMD EPYC).", "PBE0-D3(BJ) single points of the two unrelaxed fragments, in the DFT code (15 atoms): 36 s on 16 vCPUs (AMD EPYC)."]}